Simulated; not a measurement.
{"formula": "BaTiO3", "space_group": "C222_1", "property": "large polarons", "method": {"name": "r²SCAN, by Fröhlich's model and Feynman's solution of it, from the band masses, the Born charges and the vibrations at Γ", "program": "dft", "known_error": "In our tests on six simple semiconductors and halides, the electrons' coupling lay within 20% of the value that follows from measurements in five (listed by Devreese, arXiv:cond-mat/0004497) and was half of it in CuCl (whose measured phonon we took from memory), and holes, edges of d or f bands and compounds of Pb, Bi or Po weren't tested."}, "notes": ["The remaining notes are on the crystal's structure and ground state.", "The crystal lies 6 meV per atom above another structure of this formula, a measured one (COD 9016624) in space group R3m.", "A real form can lie above another if it is made at high pressure or temperature. DFT can also misrank two forms, as r²SCAN puts rutile above anatase, and hcp Co above bcc.", "The gap in r²SCAN is typically 20 to 30% too narrow, by our tests."], "caution": "Some of these results are doubtful; see the notes after them.", "structure": {"cell": {"a": 5.764, "b": 9.914, "c": 13.987}, "sites": [["Ba", "4b", 0, 0.0009, 0.25], ["Ba", "8c", 0.0146, 0.3343, 0.0966], ["Ti", "4a", 0.0271, 0, 0], ["Ti", "8c", 0.0237, 0.3314, 0.8461], ["O", "4b", 0, 0.5208, 0.25], ["O", "8c", 0.0004, 0.1644, 0.9196], ["O", "8c", 0.2244, 0.2557, 0.7532], ["O", "8c", 0.2473, 0.0822, 0.0806], ["O", "8c", 0.2489, 0.0844, 0.4191]], "relaxed_in": "r²SCAN", "starting_structure": "a calculated one from the Materials Project"}, "values": {"electron_frohlich_coupling": null, "electron_polaron_binding_meV": null, "electron_polaron_mass_m_e": null, "hole_frohlich_coupling": null, "hole_polaron_binding_meV": null, "hole_polaron_mass_m_e": null, "mean_longitudinal_polar_phonon_meV": null}, "ground_state": {"method": "r²SCAN", "program": "dft", "energy_above_hull_meV_per_atom": 6, "magnetic_order": "none"}, "notes_on_the_results": {"notes": ["A vibration at Γ is too near zero to tell whether the crystal would distort. It lies at 16i cm⁻¹, and its kinetic energy is 57% Ti and 34% Ba. The model can't be solved with that vibration. ε∞, which doesn't depend on the vibrations, is 5.17."]}, "run_times": {"this_property": ["r²SCAN DFPT Γ-point phonons, permittivity and Born charges with their ground state (30 atoms, 48 k-points, further k-points of its own for the field's response): 2.5 min on 16 vCPUs (AMD EPYC).", "r²SCAN DFPT Γ-point phonons with their ground state (30 atoms, 192 k-points): 8.7 min on 16 vCPUs (AMD EPYC).", "r²SCAN single point with band energies (30 atoms, 24 k-points, bands at 56 k-points): 24 s on 16 vCPUs (AMD EPYC).", "Together these used 3.1 vCPU-hours."]}}